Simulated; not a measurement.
{"formula": "RaPa2S6", "space_group": "P-31m", "property": "relaxed structure and formation energy", "method": {"name": "r²SCAN+rVV10", "program": "dft", "known_error": "On compounds of Pa to Cm in our tests, with or without rVV10, it missed over 50 measured formation enthalpies by 0.07 to 0.08 eV per atom and 147 volumes by 2.2% on average."}, "notes": ["A learned potential took the relaxation's first steps, and DFT finished it. No distortion of lower symmetry was looked for, except any that an order of spins or orbitals brings, so the crystal may be unstable against one.", "The values with spin–orbit coupling rest on a further run, with no atom moved. All the others leave it out. With Pa to Cm we haven't tested the coupling's effect on the formation energy against measurement, and it can differ much between functionals and between programs.", "The hull is built from a list of measured and predicted phases of these elements, in the same method. Most of those were relaxed by a learned potential and then loosely by DFT, which in a few left the potential's cell as it was.", "In our tests the cohesive energies of Th to Cm missed by up to 1 eV per atom.", "The formation energy is relative to bcc Ra, tetragonal Pa and orthorhombic S₈.", "Our list of phases has no other structure of this formula, so none was compared.", "Nearly all the compounds of Ra from which the hull is built are copies of like elements' compounds, so a missing competing phase is likelier than usual.", "Few compounds of Pa have been made, so a missing competing phase is likelier than usual.", "Radium and protactinium have no stable isotopes, so this crystal is radioactive.", "The gap in r²SCAN+rVV10 is typically 20 to 30% too narrow, by our tests.", "With spin–orbit coupling a gap in r²SCAN+rVV10 is usually too narrow, so it needn't be nearer the real one than the gap without."], "values": {"formation_energy_eV_per_atom": -1.932, "energy_above_hull_meV_per_atom": 0, "cohesive_energy_eV_per_atom": 5.69, "band_gap_eV": 1.99, "gap_is_direct": false, "least_direct_gap_eV": 2.08, "density_g_per_cm3": 5.25, "volume_Å3_per_atom": 30.97, "magnetic_order": "none", "formation_energy_with_spin_orbit_eV_per_atom": -1.947, "band_gap_with_spin_orbit_eV": 1.83, "least_direct_gap_with_spin_orbit_eV": 1.9, "dimensions_of_bonding": 3, "is_polar": false, "nearest_neighbours_Å": {"Pa–S": 2.64, "Ra–S": 3.24}, "neighbours": {"Ra": "6 S at 3.24 Å [RaS₆ octahedron]", "Pa": "6 S at 2.64 Å [PaS₆ octahedron, angles 79 to 99°]", "S": "2 Pa at 2.64 Å (101° apart) and 1 Ra at 3.24 Å"}, "lowest_mixture_of_other_formulas": [{"formula": "Pa2S5", "space_group": "C2/c", "share_of_atoms": 0.467, "formation_energy_eV_per_atom": -1.776, "structure_is_from": "Alexandria"}, {"formula": "RaPaS3", "space_group": "Pnma", "share_of_atoms": 0.333, "formation_energy_eV_per_atom": -2.145, "structure_is_by_analogy": true}, {"formula": "Ra2PaS6", "space_group": "P4_2/nmc", "share_of_atoms": 0.2, "formation_energy_eV_per_atom": -1.769, "structure_is_by_analogy": true}], "energy_above_that_mixture_meV_per_atom": -34}, "structure": {"cell": {"a": 7.027, "c": 6.518}, "sites": [["Ra", "1a", 0, 0, 0], ["Pa", "2d", "1/3", "2/3", 0.5], ["S", "6k", 0.3861, 0, 0.2725]], "relaxed_in": "r²SCAN+rVV10", "before_relaxation": {"source": "a guess, made by putting other elements into another crystal's structure, with its cell estimated from like compounds, by learned potentials and a fit to DFT's volumes", "space_group": "P-31m", "cell": {"a": 7.036, "c": 6.594}, "sites": [["Ra", "1a", 0, 0, 0], ["Pa", "2d", "1/3", "2/3", 0.5], ["S", "6k", 0.3776, 0, 0.2765]]}}, "notes_on_the_results": {"notes": ["Through its 6 S, Ra shares corners with 12 Pa. Through its 6 S, Pa shares edges with 3 Pa, and corners with 6 Ra.", "The relaxed crystal is itself among the listed phases, one built by analogy with a form of BaPa₂S₆.", "No moments survive from a start with parallel spins.", "The band gap is indirect, from Γ to A. The least direct gap lies at Γ."]}, "run_times": {"relaxation_and_ground_state": ["The learned potential PET-MAD, first guess at the structure, which DFT may not use (9 atoms): 10 s on 4 vCPUs (AMD EPYC).", "r²SCAN+rVV10 single point, 3 runs (9 atoms): from 19 s (3×3×3 k-mesh) to 52 s (4×4×4 k-mesh, spin-polarised) on 4 vCPUs, summing to 91 s.", "r²SCAN+rVV10 relaxation (9 atoms, 4×4×4 k-mesh, 7 steps): 1.9 min on 4 vCPUs (Intel Xeon).", "r²SCAN+rVV10 single point with band energies, 2 runs (9 atoms, 4×4×4 k-mesh): 23 s (bands at 48 k-points) and 23 s (bands at 12 k-points) on 4 vCPUs.", "r²SCAN+rVV10+SOC single point with band energies, 2 runs (9 atoms, 3×3×3 k-mesh): 34 s (bands at 8 k-points) and 68 s (with a search for the band edges over many further k-points) on 16 vCPUs.", "Together these used 44 vCPU-minutes."]}}